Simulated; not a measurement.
{"formula": "LaMg3Ag2", "space_group": "C2/m", "property": "Bader charges", "method": {"name": "r²SCAN, with Bader's analysis of the density", "program": "our DFT code", "known_error": "In our tests on over 100 crystals, our DFT code's and VASP's mean charges of an element differed by 0.01 e in the median, and by about 0.3 e at most, in perchlorates, where our DFT code's match a calculation with all the electrons."}, "notes": ["Sites are numbered by element in the order of the structure's list, and are given only where an element's atoms differ by 0.05 e or more.", "A Bader charge is not an oxidation state: in a salt it's usually smaller, and in an alloy it also counts how the atoms share the space.", "Our own script averages the atoms' charges, and gives any maximum of the density on a bond between two like atoms of a non-metal or metalloid to those atoms.", "Electrons between the atoms, as in an electride, count as an atom's unless the density has a maximum there."], "values": {"mean_charges_e": {"La": 1.46, "Mg": 1.19, "Ag": -2.52}, "charges_of_unlike_sites_e": {"Mg1": 1.14, "Mg2": 1.24, "Mg3": 1.2, "Ag1": -2.79, "Ag2": -2.25}, "mean_basin_volumes_Å3": {"La": 26.6, "Mg": 10.4, "Ag": 42.5}}, "structure": {"cell": {"a": 16.324, "b": 4.631, "c": 8.531, "beta": 117.61}, "sites": [["La", "4i", 0.1441, 0, 0.0601], ["Mg", "4i", 0.0464, 0, 0.3768], ["Mg", "4i", 0.3108, 0, 0.5396], ["Mg", "4i", 0.3991, 0, 0.3034], ["Ag", "4i", 0.201, 0, 0.7113], ["Ag", "4i", 0.4785, 0, 0.8276]], "relaxed_in": "r²SCAN", "starting_structure": "a calculated one from the Alexandria database"}, "ground_state": {"method": "r²SCAN", "program": "our DFT code", "energy_above_hull_meV_per_atom": 58, "magnetic_order": "none"}, "notes_on_the_results": {"notes": ["The remaining notes are on the crystal's structure and ground state.", "The crystal lies 58 meV per atom above another structure of this formula, one from Alexandria in space group P6/mmm."]}, "run_times": {"this_property": ["Our DFT code, r²SCAN single point with Bader charges (12 atoms, 324 k-points): 32 s on 16 vCPUs (Intel Xeon)."]}}